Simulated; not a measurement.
{"formula": "KPrO2", "space_group": "R-3m", "property": "orbital make-up of the electronic states", "method": {"name": "r²SCAN, with Löwdin's projections of the states", "program": "our DFT code", "known_error": "In our tests on 61 crystals, our DFT code and VASP agreed within 0.05 eV on a centre and 1 point on a share nine times in ten, but another choice of orbitals often changes a share by 10 to 60% of itself, and typically moves a centre by 0.1 eV, or by 0.3 for an early metal's d and 0.7 for a metal's p."}, "notes": ["Our DFT code projects the states on free atoms' orbitals, made orthogonal by Löwdin's method, and our own script averages over energy, so counts and shares are approximate.", "A shell's centre is the mean energy of the middle 80% of its filled states, over all its element's atoms, and its marks are the means around their 10% and 90% points. Its count includes its share of the bonds, so a formally empty shell has one too.", "What a shell has below the lowest energy that is counted, as in the 2s bands of N, O and F, is left out, so its count can be short.", "Energies are from the valence-band top, and states are counted down to −12 eV, or −17 for K 3p. A shell may have gaps between its marks, so its centre is a mean and needn't be a level. Weight in a distant band can pull a mark far out, and the centre too.", "The shares of the highest filled and the lowest empty state are means over any states that are degenerate with them. Those within 0.3 eV can differ, since a flatter band nearby can outweigh that state.", "The rest of the states lies in shells that aren't named, such as most elements' outer s, or in no orbital, as between the atoms. Most metals' empty p shells aren't projected on, so their neighbours' counts and shares take in part of that weight.", "The d shell of Pr is wide enough to take in part of the neighbours' states, so its weight in the filled states can be too high.", "The remaining notes are on the crystal's structure and ground state.", "Pr is calculated as trivalent, with its 4f electrons held in the core, so their moment and levels are left out. Its PAW file is pslibrary's, regenerated with an added f projector that was set by agreement with VASP.", "Pr's filled 4f level can really lie above the anions' bands, and narrow the gap greatly.", "The gap in r²SCAN is usually too narrow, unless a real 4f level lies inside it."], "caution": "The crystal's structure or ground state is in some doubt; see the notes after the results.", "values": {"filled_shells": {"K 3p": {"electrons_per_atom": 6.0, "centre_eV": -12.19, "lower_mark_eV": -12.4, "upper_mark_eV": -12.1}, "Pr 5d": {"electrons_per_atom": 1.3, "centre_eV": -1.38, "lower_mark_eV": -1.9, "upper_mark_eV": -0.5}, "O 2p": {"electrons_per_atom": 5.0, "centre_eV": -0.85, "lower_mark_eV": -1.7, "upper_mark_eV": -0.1}}, "shares_within_0.3_eV_of_the_valence_band_top_percent": {"O 2p": 94, "Pr 5d": 1, "the rest": 5}, "shares_within_0.3_eV_of_the_conduction_band_bottom_percent": {"Pr 5d": 69, "O 2p": 9, "the rest": 21}, "shares_of_the_highest_filled_state_percent": {"O 2p": 97, "the rest": 3}, "shares_of_the_lowest_empty_state_percent": {"Pr 5d": 70, "O 2p": 8, "the rest": 22}}, "structure": {"cell": {"a": 3.663, "c": 18.761}, "sites": [["K", "3a", 0, 0, 0], ["Pr", "3b", 0, 0, 0.5], ["O", "6c", 0, 0, 0.2316]], "relaxed_in": "r²SCAN", "starting_structure": "a measured one from the Crystallography Open Database"}, "ground_state": {"method": "r²SCAN", "program": "our DFT code", "energy_above_hull_meV_per_atom": 0, "magnetic_order_without_4f_moments": "none"}, "notes_on_the_results": {"notes": ["The highest energy at which K 3p holds most of the states is −12.00 eV, and the next band begins 9.70 eV above that.", "The remaining notes are on the crystal's structure and ground state.", "Learned potentials relaxed some other structures of this formula and put them higher, and DFT didn't calculate them, so one may still be lower."]}, "run_times": {"this_property": ["Our DFT code, r²SCAN single point with density of states (4 atoms, 8×8×8 k-mesh, 18×18×18 k-mesh for the density of states): 22 s on 4 vCPUs (AMD EPYC)."]}}